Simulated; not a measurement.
{"formula": "GeO2", "space_group": "P4_2/mnm", "property": "a dopant's or impurity's charge states, levels and formation energy", "of": {"defect": "S on O's site"}, "series": ["Guests on O's site in GeO2 (P4_2/mnm)", "S on O's site in different crystals"], "results": {"r²SCAN": {"method": {"name": "r²SCAN supercell at one k-point, searched from several starting structures in PBEsol, corrected for its size, and set against HSE06's band edges, with the energies of the states that are stable or nearly so from a larger supercell of 234 atoms", "program": "VASP 6.6.1 for the supercells and the alignment of the band edges, and our DFT code for the host's permittivities, gap in HSE06 and competing phases, with our own scripts for the search, the relaxations and the size correction", "known_error": "As it's run here, against 16 measured levels of s and p elements on a site (12 in Si or Ge), this method was 0.09 eV off on average, or 7% of the gap (34% at worst), where guessing mid-gap is 31% off. That passed our mark. It gave no value for 2 more. The tests of the method as it's run here weren't blind: the calculation, and our rules for which values count, were refined after results on those cases had been seen, though nothing was fitted to them. Formation energies were checked only for 8 interstitial 3d metals in Si, and were 0.43 eV (16%) from measured ones on average, and mostly too low.", "formation_energies": "They are VASP's, all lowered by 0.32 eV, which is our DFT code's difference from it on single points at a charge of 0, each with its own elements. That is because VASP's PAW files here are lighter. At a charge of +2 the shifted energy still lies about 0.12 eV above our DFT code's. The codes' difference can change with the guest's valence and bonds, so at another charge most of that shift may not apply."}, "values": {"host_band_gap_in_HSE06_eV": 3.76, "stable_charges": [2, 1, 0], "transition_levels": [{"charges": "+2/+1", "above_valence_band_eV": 0.64, "below_conduction_band_eV": 3.12}, {"charges": "+1/0", "above_valence_band_eV": 1.48, "below_conduction_band_eV": 2.28}], "formation_energy_with_fermi_level_at_valence_band_top_eV": {"+2": 1.5, "+1": 2.14, "0": 3.62}, "formation_energy_with_fermi_level_in_mid_gap_eV": 3.62, "growth_for_these_energies": {"favours_the_defect": "most", "chemical_potentials_from_elements_at_0_K_eV": {"S": -0.6, "O": -2.73}, "in_equilibrium_with": ["solid GeS₂ from the Materials Project"]}, "unpaired_electrons": {"+2": 0, "+1": 1, "0": 0}}, "bader_charges": {"method": "Bader's partition of r²SCAN's density in our DFT code, on VASP's structures and spins, in units of e. They are usually much smaller than formal charges.", "by_the_cell's_charge": {"+2": {"guest": 0.07, "atom_that_it_replaces": -1.3, "nearest_neighbours": [{"element": "O", "count": 1, "mean_charge": -1.15, "in_the_perfect_crystal": -1.3}]}, "+1": {"guest": -0.49, "atom_that_it_replaces": -1.3, "nearest_neighbours": [{"element": "Ge", "count": 3, "mean_charge": 2.51, "in_the_perfect_crystal": 2.61}, {"element": "O", "count": 1, "mean_charge": -1.29, "in_the_perfect_crystal": -1.3}]}, "0": {"guest": -0.85, "atom_that_it_replaces": -1.3, "nearest_neighbours": [{"element": "Ge", "count": 3, "mean_charge": 2.47, "in_the_perfect_crystal": 2.61}]}}}, "second_code": {"method": "Our DFT code repeated the stable states in r²SCAN as single points on VASP's structures and spins, with its own PAW files and its own energies of the elements. It then searched each for a lower electronic state, with the spin free and the atoms held. The structures, the band edges, any change in a larger supercell and any hydrogen-like estimate are taken from the first calculation, so those aren't checked.", "levels_above_valence_band": {"(+2/+1)": {"VASP_eV": 0.64, "dft_eV": 0.75, "difference_as_percent_of_the_gap": 2.9}, "(+1/0)": {"VASP_eV": 1.48, "dft_eV": 1.49, "difference_as_percent_of_the_gap": 0.3}}, "formation_energy_from_the_elements_in_mid_gap": {"VASP_eV": 6.06, "dft_eV": 5.74, "difference_as_percent": -5.2}, "search_by_charge": {"+2": "It found no state more than 0.05 eV lower.", "+1": "It found no state more than 0.05 eV lower.", "0": "It found no state more than 0.05 eV lower."}}, "g0w0": {"method": "Our DFT code ran G₀W₀ from r²SCAN, without spin–orbit coupling, on the host's own cell, with a k-mesh of 5×3×3, and on the defect's closed shells, with the supercell's 96 sites and one k-point. A closed shell's quasiparticle gives the level with the atoms held, and our own code corrects that for the cell's size, taking its charge as a point. VASP's energy of the relaxation that follows is added where an electron leaves, and subtracted where one arrives. A level that takes several electrons at once is the mean of its steps. These levels weren't converged in the cell's size or checked against measurements, and a d or f level can depend strongly on the functional from which G₀W₀ starts.", "host's_gap_eV": 4.47, "levels": {"(+2/+1)": {"r²SCAN's_level_as_percent_of_HSE06's_gap": 17, "G₀W₀'s_level_above_its_valence_band_eV": 1.0, "as_percent_of_its_gap": 22, "steps": [{"from_charge": 2, "to_charge": 1, "G₀W₀'s_level_with_the_atoms_held_eV": 3.85, "r²SCAN's_relaxation_energy_eV": 2.88, "change_in_a_larger_supercell_eV": 0.04}]}, "(+1/0)": {"r²SCAN's_level_as_percent_of_HSE06's_gap": 39, "G₀W₀'s_level_above_its_valence_band_eV": 1.46, "as_percent_of_its_gap": 33, "steps": [{"from_charge": 0, "to_charge": 1, "G₀W₀'s_level_with_the_atoms_held_eV": 0.73, "r²SCAN's_relaxation_energy_eV": 0.77, "change_in_a_larger_supercell_eV": -0.04}]}}}}, "HSE06": {"method": {"name": "HSE06 supercell at one k-point, with the atoms relaxed from where r²SCAN left them after a search in PBEsol, and corrected for its size, with r²SCAN's changes of energy in a larger supercell of 234 atoms", "program": "Our DFT code, after the semilocal runs in VASP 6.6.1, with our own scripts for the search, the relaxations and the size correction", "known_error": "As it's run here, against 18 measured levels of s and p elements on a site (13 in Si or Ge), this method was 0.08 eV off on average, or 9% of the gap (36% at worst), and mostly too high, where guessing mid-gap is 32% off. That passed our mark. The tests of the method as it's run here weren't blind: the calculation, and our rules for which values count, were refined after results on those cases had been seen, though nothing was fitted to them."}, "values": {"host_band_gap_eV": 3.78, "stable_charges": [2, 1, 0], "transition_levels": [{"charges": "+2/+1", "above_valence_band_eV": 1.01, "below_conduction_band_eV": 2.77}, {"charges": "+1/0", "above_valence_band_eV": 1.3, "below_conduction_band_eV": 2.48}], "capture_of_a_carrier": {"charge_before": 1, "captures": "electron", "zero_phonon_line_eV": 2.48, "relaxation_energy_eV": 0.91, "mean_phonon_energy_meV": 75, "huang_rhys_factor": 12.1, "classical_barrier_to_nonradiative_capture_eV": 0.68, "emission_peak_if_radiative_eV": 1.57, "emission_width_at_300_K_eV": 0.65}}}, "DD-RSH-CAM": {"method": {"name": "DD-RSH-CAM supercell at one k-point, with the atoms relaxed from where r²SCAN left them after a search in PBEsol, and corrected for its size, with r²SCAN's changes of energy in a larger supercell of 234 atoms", "program": "Our DFT code, after the semilocal runs in VASP 6.6.1, with our own scripts for the search, the relaxations and the size correction", "known_error": "As it's run here, against 16 measured levels of s and p elements on a site (13 in Si or Ge), this method was 0.10 eV off on average, or 10% of the gap (42% at worst), and mostly too high, where guessing mid-gap is 31% off. That passed our mark. It gave no value for 2 more. The tests of the method as it's run here weren't blind: the calculation, and our rules for which values count, were refined after results on those cases had been seen, though nothing was fitted to them."}, "values": {"host_band_gap_eV": 5.19, "stable_charges": [2, 1, 0], "transition_levels": [{"charges": "+2/+1", "above_valence_band_eV": 2.07, "below_conduction_band_eV": 3.12}, {"charges": "+1/0", "above_valence_band_eV": 2.25, "below_conduction_band_eV": 2.94}], "capture_of_a_carrier": {"charge_before": 1, "captures": "electron", "zero_phonon_line_eV": 2.94, "relaxation_energy_eV": 0.93, "mean_phonon_energy_meV": 77, "huang_rhys_factor": 12.0, "classical_barrier_to_nonradiative_capture_eV": 1.09, "emission_peak_if_radiative_eV": 2.01, "emission_width_at_300_K_eV": 0.66}}}}, "formation_energy_from_the_elements_in_mid_gap": {"about": "The guest comes from its element at 0 K, and any atom that it replaces returns to its own, so no compound limits their chemical potentials. The Fermi level is in the middle of HSE06's gap, and each method has its own lowest charge there. The elements have r²SCAN's structures and magnetic orders in each method, but for weak moments and moves worth under 0.05 eV, and any change that r²SCAN found in a larger supercell is added in each. Unless it's noted otherwise, the r²SCAN and rev-vdW-DF2 values are VASP's, shifted by our DFT code's difference from it on single points in r²SCAN. The HSE06 value comes from the same code and supercells as its levels, with no dispersion forces. The rev-vdW-DF2 value comes from single points in VASP on r²SCAN's structures and spins, at each charge within 0.5 eV of the lowest in r²SCAN. HSE06's and rev-vdW-DF2's formation energies haven't been checked against measurements. The shift of VASP's values is 0.32 eV downwards.", "r²SCAN": {"program": "VASP, shifted towards our DFT code", "charge": 0, "energy_eV": 5.74}, "HSE06": {"program": "our DFT code", "charge": 0, "energy_eV": 5.5, "by_charge_with_fermi_level_at_valence_band_top_eV": {"+2": 3.2, "+1": 4.2, "0": 5.5}}, "rev-vdW-DF2": {"program": "VASP, shifted towards our DFT code", "charge": 0, "energy_eV": 5.78}, "agreement": {"on_the_sign": "they agree", "spread_eV": 0.28, "spread_as_percent_of_the_mean_size": 5}}, "explaining_quantities": {"about": "These are for the first supercell, and the charges that came out stable, except those whose energy is only an estimate. Each functional relaxes from the last one's structure, and stops once it's predicted to gain under 8 meV more (16 in r²SCAN, after its first step), so distances may be a few hundredths of an Å off its own minimum, or still the last one's. One k-point can split bonds that should be equal, by as much as 6% for a soft centre in a narrow gap, and so a splitting of that size doesn't show a real distortion. A guest's move off its site may be false too. Orbitals are Kohn–Sham ones at the supercell's one k-point, which misses the band edges, and count from that functional's own valence-band top with no correction for the cell's charge, so they aren't transition levels. The nearest atoms needn't all be bonded.", "host_band_edges_on_r²SCAN's_structure_with_the_mean_potentials_aligned": {"r²SCAN": {"valence_band_top_eV": 0.0, "conduction_band_bottom_eV": 2.48}, "HSE06": {"valence_band_top_eV": -0.94, "conduction_band_bottom_eV": 2.82}}, "host_static_permittivity_in_r²SCAN_principal_values": [10.5, 14.3, 14.3], "r²SCAN": {"moments_and_shares": "within VASP's atomic spheres", "nearest_atoms_of_the_replaced_atom_Å": {"Ge": [1.88, 1.88, 1.9]}, "by_charge": {"+2": {"nearest_atoms_Å": {"O": [1.7], "Ge": [2.14, 2.24]}, "guest_off_its_site_Å": 0.63, "largest_move_of_a_host_atom_Å": 0.47, "the_cell's_moment_μB": 0, "highest_filled_orbital": {"eV": -0.23, "percent_on_the_guest": 1}, "lowest_empty_orbital": {"eV": 2.39, "percent_on_the_guest": 28}}, "+1": {"nearest_atoms_Å": {"Ge": [2.15, 2.17, 2.17], "O": [2.59, 2.66, 2.66, 2.68, 2.68]}, "guest_off_its_site_Å": 0.1, "largest_move_of_a_host_atom_Å": 0.35, "the_cell's_moment_μB": 1, "moment_on_the_guest_μB": 0.49, "highest_filled_orbital": {"eV": -0.17, "percent_on_the_guest": 4}, "lowest_empty_orbital": {"eV": 1.01, "percent_on_the_guest": 59}}, "0": {"nearest_atoms_Å": {"Ge": [2.11, 2.12, 2.12], "O": [2.61, 2.61, 2.62, 2.62, 2.62]}, "guest_off_its_site_Å": 0.36, "largest_move_of_a_host_atom_Å": 0.28, "the_cell's_moment_μB": 0, "highest_filled_orbital": {"eV": 0.6, "percent_on_the_guest": 49}, "lowest_empty_orbital": {"eV": 3.62, "percent_on_the_guest": 1}}}}, "HSE06": {"moments_and_shares": "Hirshfeld's and Voronoi's, in our DFT code", "nearest_atoms_of_the_replaced_atom_Å": {"Ge": [1.88, 1.88, 1.91]}, "by_charge": {"+2": {"nearest_atoms_Å": {"O": [1.65], "Ge": [2.15, 2.24]}, "guest_off_its_site_Å": 0.58, "largest_move_of_a_host_atom_Å": 0.56, "the_cell's_moment_μB": 0, "highest_filled_orbital": {"eV": -0.1, "percent_on_the_guest": 23}, "lowest_empty_orbital": {"eV": 4.19, "percent_on_the_guest": 30}}, "+1": {"nearest_atoms_Å": {"Ge": [2.17, 2.17, 2.17], "O": [2.59, 2.67, 2.67, 2.68, 2.68]}, "guest_off_its_site_Å": 0.1, "largest_move_of_a_host_atom_Å": 0.35, "the_cell's_moment_μB": 1, "moment_on_the_guest_μB": 0.66, "highest_filled_orbital": {"eV": -0.14, "percent_on_the_guest": 10}, "lowest_empty_orbital": {"eV": 2.07, "percent_on_the_guest": 64}}, "0": {"nearest_atoms_Å": {"Ge": [2.11, 2.12, 2.13], "O": [2.61, 2.63, 2.63, 2.64, 2.64]}, "guest_off_its_site_Å": 0.3, "largest_move_of_a_host_atom_Å": 0.28, "the_cell's_moment_μB": 0, "highest_filled_orbital": {"eV": 0.92, "percent_on_the_guest": 56}, "lowest_empty_orbital": {"eV": 4.96, "percent_on_the_guest": 1}}}}, "DD-RSH-CAM": {"moments_and_shares": "Hirshfeld's and Voronoi's, in our DFT code", "nearest_atoms_of_the_replaced_atom_Å": {"Ge": [1.87, 1.87, 1.92]}, "by_charge": {"+2": {"nearest_atoms_Å": {"O": [1.63], "Ge": [2.15, 2.23]}, "guest_off_its_site_Å": 0.56, "largest_move_of_a_host_atom_Å": 0.6, "the_cell's_moment_μB": 0, "highest_filled_orbital": {"eV": 0.16, "percent_on_the_guest": 28}, "lowest_empty_orbital": {"eV": 5.84, "percent_on_the_guest": 27}}, "+1": {"nearest_atoms_Å": {"Ge": [2.17, 2.17, 2.18], "O": [2.58, 2.68, 2.68, 2.68, 2.68]}, "guest_off_its_site_Å": 0.1, "largest_move_of_a_host_atom_Å": 0.36, "the_cell's_moment_μB": 1, "moment_on_the_guest_μB": 0.7, "highest_filled_orbital": {"eV": -0.11, "percent_on_the_guest": 17}, "lowest_empty_orbital": {"eV": 3.55, "percent_on_the_guest": 67}}, "0": {"nearest_atoms_Å": {"Ge": [2.12, 2.12, 2.14], "O": [2.6, 2.64, 2.64]}, "guest_off_its_site_Å": 0.28, "largest_move_of_a_host_atom_Å": 0.29, "the_cell's_moment_μB": 0, "highest_filled_orbital": {"eV": 1.3, "percent_on_the_guest": 60}, "lowest_empty_orbital": {"eV": 6.49, "percent_on_the_guest": 1}}}}}, "structure": {"host": {"relaxed_in": "r²SCAN", "relaxed_by": "our DFT code", "cell": {"a": 4.412, "c": 2.87}, "sites": [["Ge", "2a", 0, 0, 0], ["O", "4f", 0.3061, 0.3061, 0]], "starting_structure": "a measured one from the Crystallography Open Database"}, "defect_in_r²SCAN": {"supercell_vectors_Å": [[0.0, 8.823, -5.74], [8.823, 0.0, -5.74], [-8.823, 0.0, -5.74]], "the_16_nearest_atoms_from_the_guest_by_charge_Å": {"+2": [["O", -0.15, 1.46, 0.86], ["Ge", 1.62, 0.35, 1.35], ["Ge", 1.34, 0.53, -1.72], ["Ge", -1.2, -1.98, -0.19], ["O", -0.05, 1.89, -1.73], ["O", 2.24, 1.24, -0.2], ["O", -1.98, -1.04, 1.27], ["O", -2.3, 1.22, -0.25], ["O", -1.93, -1.03, -1.65], ["O", 0.42, -0.43, 2.68], ["O", -0.11, -2.6, 1.19], ["Ge", -1.03, 2.7, -0.32], ["O", -0.1, -2.59, -1.59], ["O", 0.36, -0.4, -3.07], ["O", 2.66, -1.05, 1.24], ["O", 2.53, -0.96, -1.61]], "+1": [["Ge", -1.54, -1.5, 0.0], ["Ge", 1.05, 1.09, 1.57], ["Ge", 1.05, 1.08, -1.57], ["O", 1.81, 1.85, 0.0], ["O", -0.5, -2.18, 1.44], ["O", -0.5, -2.18, -1.44], ["O", -2.21, -0.46, 1.44], ["O", -2.21, -0.46, -1.44], ["O", 2.3, -0.36, 1.45], ["O", 2.3, -0.36, -1.45], ["O", -0.39, 2.33, -1.44], ["O", -0.39, 2.33, 1.45], ["O", 0.08, 0.11, -2.9], ["O", 0.08, 0.11, 2.9], ["O", 1.74, -2.55, 0.0], ["O", -2.59, 1.77, 0.0]], "0": [["Ge", -1.17, -1.76, 0.0], ["Ge", 1.28, 0.75, 1.52], ["Ge", 1.28, 0.75, -1.52], ["O", -2.02, -0.78, 1.47], ["O", -2.02, -0.78, -1.47], ["O", -0.1, 2.16, 1.48], ["O", 2.11, 1.56, 0.0], ["O", -0.1, 2.16, -1.48], ["O", -2.38, 1.55, 0.0], ["O", -0.22, -2.44, 1.46], ["O", -0.22, -2.44, -1.46], ["O", 0.31, -0.16, 2.9], ["O", 0.31, -0.16, -2.91], ["O", 2.54, -0.66, 1.44], ["O", 2.54, -0.66, -1.45], ["Ge", -1.01, 2.91, 0.0]]}}}, "notes": {"on all the methods": ["Charges from +2 to −2 were calculated, in a supercell of 96 atoms whose images lie 10.5 Å apart. There, at one mean-value k-point, away from Γ, VASP relaxed 45 defect structures with PBEsol, and then, with r²SCAN, the best at each charge that the defect held. A relaxation stops, often at its first step in the second functional, once it is predicted to gain under 4 meV more in the first or 8 meV in the second (16 after its first step), and that gain is counted. One that runs out of steps may have up to 50 meV left. The size correction (after Kumagai and Oba) uses a static permittivity of 10.5 to 14.3 by axis. Of the structures in PBEsol, 20 began from random distortions, at charges of +2, +1 and 0. Where PBEsol left other forms near the best there, the lowest few were relaxed in r²SCAN too. Last, three in PBEsol began from the best structure of a nearby charge. That stage found no clearly lower state that is counted.", "An electron that might trap itself beside it wasn't sought.", "Only the nearest neighbours are listed, so longer bonds may be left out.", "Every value leaves out spin–orbit coupling, which in r²SCAN hardly changes the host's gap.", "The host was relaxed with its symmetry kept. On a coarser k-mesh that both codes took, VASP's gap with the supercell's PAW files differs from our DFT code's in HSE06 by −0.042 eV (−1.1%), and in DD-RSH-CAM by −0.134 eV (−2.6%). The conduction-band bottom is set by our DFT code's gap, so depths below it from VASP's cells would change by as much against VASP's own.", "DD-RSH-CAM's share of exact exchange comes from the electronic permittivity in r²SCAN, and wasn't made self-consistent. Fitted to the screening in the random-phase approximation on r²SCAN's bands, its inverse range is 1.53 Å⁻¹.", "The search can still miss a lower structure. In 91 settled defects of a random sample, twelve further random starting structures at each charge that they held lowered the least energy at some Fermi level by over 0.1 eV in 11, in r²SCAN's first supercell. The median of those falls was 0.4 eV (17% of the gap), and the largest 1.9 eV. Counting unstable charges too, 27 of 424 states fell by over 0.1 eV. This record's values include no such further random structures.", "To scale any error here, 0.1 eV is 2.7% of this crystal's gap in HSE06. The tests and other runs of ours that the methods' notes cite mostly used earlier builds of the programs."], "on r²SCAN": ["Aligned by the mean electrostatic potential, HSE06's valence-band top lies 0.94 eV below r²SCAN's, and its conduction-band bottom 0.34 eV above r²SCAN's, whose gap is 2.48 eV with the supercell's settings. Unless it is said below, a deep level stays put while those edges move, so its depth changes by that edge's shift.", "With r²SCAN, VASP also relaxed the states that are stable or nearly so in a larger supercell, of 234 atoms whose images lie 13.5 Å apart, and corrected them likewise. That changed their energies by −0.10 eV at +2, −0.06 eV at +1 and −0.11 eV at 0. The results include those changes, while the structures and the relaxation that follows a capture are the first cell's. Any other charge takes the change of the nearest one that was repeated. Counting from the valence-band top, the first cell alone gave (+2/+1) at 0.60 eV; (+1/0) at 1.52 eV. A still larger cell might move the formation energy by up to as much again, either way.", "At a charge of 0, it has 3 Ge at 2.12 Å, where O had 3 Ge at 1.88 to 1.91 Å, and lies 0.4 Å off the site. At a charge of +1, with one unpaired electron and 60% of the atoms' spin on one S, it has 3 Ge at 2.17 Å and 1 O at 2.59 Å, where O had 3 Ge at 1.88 to 1.91 Å and 1 O at 2.42 Å. At a charge of +2, it has 1 O at 1.70 Å, where O had 3 Ge at 1.88 to 1.91 Å (of which 3 Ge are now 2.14 to 2.32 Å away), and lies 0.6 Å off the site.", "Of that relaxation, 0.36 eV is the correction for the cell's size, mostly for the ions' polarisation beyond it. The motion and its forces are only those within the cell. By the forces that set off that motion, the phonons' mean energy is 74 meV, and so the Huang–Rhys factor is 12. That makes the band 0.61 eV wide at half its height in the cold, and 0.64 eV at 300 K. The two states' parabolas cross 0.52 eV up, which is the classical barrier to capture without light. Any error in HSE06's gap passes into these energies. Stiff modes rule the phonons' mean energy, so the Huang–Rhys factor is a lower bound. In our tests of an earlier version of this method in GaN, emission peaks were 0.15 to 0.9 eV too low, or 4 to 26% of its gap.", "O₂ is taken as no richer than at 1000 K and 1 bar, and all else is at 0 K.", "The level (+2/+1) lies inside r²SCAN's own valence band, and would leave the gap if it moved with that edge to HSE06's. HSE06 often makes so wide a gap too narrow, by a few tenths of an eV or, in the widest, by over 2 eV, so levels may lie further from one edge or both than is given, and one just inside the true gap may be missed. The edges' error also passes into the formation energies of charged states, and of those with a shallow or localised carrier.", "The chemical potentials rest on energies at 0 K in r²SCAN, by our DFT code, of the elements, the host and any competing phases, each relaxed within its symmetry and searched for lower magnetic states in small cells. Those phases were picked from lists of known and predicted crystals by earlier calculations and learned potentials' estimates, so one may have been missed. Unmeasured cells that seem to be only the host with a little of the guest weren't counted.", "The formation energy depends only on the difference between the two chemical potentials, and other pairs may give the same."], "on HSE06": ["Our DFT code then relaxed the perfect cell and three of the defect's structures in HSE06, on the same lattice. The perfect cell's atoms moved by up to 0.01 Å, which gained 0.04 eV, and the defect's structures were given the same moves beforehand. The valence-band top and the gap of 3.78 eV are HSE06's by our DFT code for the crystal's own cell, whose atoms were relaxed likewise, but on a k-mesh and with its symmetry kept. That widened the gap by 0.02 eV.", "At each structure's end our DFT code searched for a lower electronic state, with the net spin free. The atoms were held in that search, so it can miss a state that is lower only once they have moved. For the states that count it found none more than 0.03 eV lower.", "With r²SCAN, VASP also relaxed the states that are stable or nearly so in a larger supercell, of 234 atoms whose images lie 13.5 Å apart, and corrected them likewise. That changed their energies by −0.10 eV at +2, −0.06 eV at +1 and −0.11 eV at 0. HSE06 wasn't run in that cell, and its energies at those charges are given the same changes. Any other charge takes the change of the nearest one that was repeated.", "As the Fermi level rises through the gap, the defect's charge goes from +2 to +1, then 0. (+2/+1) lies 1.01 eV above the valence-band top and 2.77 eV below the conduction-band bottom. (+1/0) lies 1.30 eV above the valence-band top and 2.48 eV below the conduction-band bottom. No negative state was found to be stable in the gap.", "Counting from the valence-band top, the study from r²SCAN's energies, in HSE06's gap of 3.76 eV on r²SCAN's structure, has (+2/+1) at 0.64 eV; (+1/0) at 1.48 eV.", "At a charge of 0, it has 3 Ge at 2.12 Å, where O had 3 Ge at 1.87 to 1.92 Å, and lies 0.3 Å off the site. At a charge of +1, with one unpaired electron and 66% of the atoms' spin on one S, it has 3 Ge at 2.17 Å and 1 O at 2.59 Å, where O had 3 Ge at 1.87 to 1.92 Å and 1 O at 2.40 Å. At a charge of +2, it has 1 O at 1.65 Å, where O had 3 Ge at 1.87 to 1.92 Å (of which 3 Ge are now 2.15 to 2.33 Å away), and lies 0.6 Å off the site.", "The defect's own relaxation in HSE06 gained 0.09 eV at +2, 0.02 eV at +1 and 0.03 eV at 0.", "At a charge of +1 the defect can capture an electron from the conduction-band bottom, which frees 2.48 eV. The atoms then move, by 2.4 amu^½ Å in mass-weighted distance, and give 0.91 eV to phonons, so the emission peaks at 1.57 eV. Of that relaxation, 0.36 eV is the correction for the cell's size, mostly for the ions' polarisation beyond it. The motion and its forces are only those within the cell. By the forces that set off that motion, the phonons' mean energy is 75 meV, and so the Huang–Rhys factor is 12. That makes the band 0.61 eV wide at half its height in the cold, and 0.65 eV at 300 K. The two states' parabolas cross 0.68 eV up, which is the classical barrier to capture without light. Any error in HSE06's gap passes into these energies. Stiff modes rule the phonons' mean energy, so the Huang–Rhys factor is a lower bound. This hybrid's light, as it's calculated here, wasn't checked against measurement.", "HSE06 often makes so wide a gap too narrow, by a few tenths of an eV or, in the widest, by over 2 eV, so levels may lie further from one edge or both than is given, and one just inside the true gap may be missed."], "on DD-RSH-CAM": ["Our DFT code then relaxed the perfect cell and three of the defect's structures in DD-RSH-CAM, on the same lattice. The perfect cell's atoms moved by up to 0.01 Å, which gained 0.12 eV, and the defect's structures were given the same moves beforehand. The valence-band top and the gap of 5.19 eV are DD-RSH-CAM's by our DFT code for the crystal's own cell, whose atoms were relaxed likewise, but on a k-mesh and with its symmetry kept. That widened the gap by 0.04 eV. DD-RSH-CAM's share of exact exchange falls from 100% at short range to 25% at long range, which is the inverse of the crystal's electronic permittivity, and is half way between at 0.3 Å.", "At each structure's end our DFT code searched for a lower electronic state, with the net spin free. The atoms were held in that search, so it can miss a state that is lower only once they have moved. For the states that count it found none more than 0.03 eV lower.", "With r²SCAN, VASP also relaxed the states that are stable or nearly so in a larger supercell, of 234 atoms whose images lie 13.5 Å apart, and corrected them likewise. That changed their energies by −0.10 eV at +2, −0.06 eV at +1 and −0.11 eV at 0. DD-RSH-CAM wasn't run in that cell, and its energies at those charges are given the same changes. Any other charge takes the change of the nearest one that was repeated.", "As the Fermi level rises through the gap, the defect's charge goes from +2 to +1, then 0. (+2/+1) lies 2.07 eV above the valence-band top and 3.12 eV below the conduction-band bottom. (+1/0) lies 2.25 eV above the valence-band top and 2.94 eV below the conduction-band bottom. No negative state was found to be stable in the gap.", "Counting from the valence-band top, the study from r²SCAN's energies, in HSE06's gap of 3.8 eV, has (+2/+1) at 0.64 eV; (+1/0) at 1.48 eV.", "At a charge of 0, it has 3 Ge at 2.12 Å, where O had 3 Ge at 1.87 to 1.92 Å, and lies 0.3 Å off the site. At a charge of +1, with one unpaired electron and 69% of the atoms' spin on one S, it has 3 Ge at 2.18 Å and 1 O at 2.58 Å, where O had 3 Ge at 1.87 to 1.92 Å and 1 O at 2.40 Å. At a charge of +2, it has 1 O at 1.63 Å, where O had 3 Ge at 1.87 to 1.92 Å (of which 3 Ge are now 2.15 to 2.34 Å away), and lies 0.6 Å off the site.", "The defect's own relaxation in DD-RSH-CAM gained 0.20 eV at +2, 0.03 eV at +1 and 0.06 eV at 0.", "At a charge of +1 the defect can capture an electron from the conduction-band bottom, which frees 2.94 eV. The atoms then move, by 2.0 amu^½ Å in mass-weighted distance, and give 0.93 eV to phonons, so the emission peaks at 2.01 eV. Of that relaxation, 0.37 eV is the correction for the cell's size, mostly for the ions' polarisation beyond it. The motion and its forces are only those within the cell. By the forces that set off that motion, the phonons' mean energy is 77 meV, and so the Huang–Rhys factor is 12. That makes the band 0.63 eV wide at half its height in the cold, and 0.66 eV at 300 K. The two states' parabolas cross 1.1 eV up, which is the classical barrier to capture without light. Any error in DD-RSH-CAM's gap passes into these energies. Stiff modes rule the phonons' mean energy, so the Huang–Rhys factor is a lower bound. This hybrid's light, as it's calculated here, wasn't checked against measurement.", "The charge +1 is stable by only 0.09 eV, which is within this method's error, so it may not be stable at all. In our tests on oxides of Zn, Cd or main-group metals, DD-RSH-CAM's gap was usually wider than the measured one, in nine of them by 0.7 eV on average. So this gap may be too wide, and levels may lie nearer one edge or both than is given."]}, "run_times": ["HSE06 single point, with a search for lower states, in our DFT code, 2 runs (96 atoms): 153 to 311 s each on 8 vCPUs (AMD EPYC).", "HSE06 relaxation, with a search for lower states, in our DFT code, 5 runs (96 atoms): 208 to 2,323 s each on 8 vCPUs (AMD EPYC, Intel Xeon).", "HSE06 band edges of the host in our DFT code (6 atoms): 5 s on 16 vCPUs (AMD EPYC).", "HSE06 relaxation of the host's own cell in our DFT code (6 atoms): 18 s on 8 vCPUs (AMD EPYC).", "HSE06 band edges of the host in our DFT code (6 atoms): 11 s on 8 vCPUs (AMD EPYC).", "DD-RSH-CAM single point, with a search for lower states, in our DFT code, 2 runs (96 atoms): 261 to 430 s each on 8 vCPUs (AMD EPYC).", "DD-RSH-CAM relaxation, with a search for lower states, in our DFT code, 5 runs (96 atoms): 293 to 1,937 s each on 8 vCPUs (AMD EPYC, Intel Xeon).", "DD-RSH-CAM band edges of the host in our DFT code (6 atoms): 8 s on 16 vCPUs (AMD EPYC).", "DD-RSH-CAM relaxation of the host's own cell in our DFT code (6 atoms): 23 s on 8 vCPUs (AMD EPYC).", "DD-RSH-CAM band edges of the host in our DFT code (6 atoms): 26 s on 8 vCPUs (AMD EPYC).", "HSE06 single point of a reference in our DFT code, 2 runs (2 to 32 atoms): 10 to 114 s each on 8 vCPUs (AMD EPYC).", "r²SCAN single point, with a search for lower states, in our DFT code, 4 runs (96 atoms): 49 to 407 s each on 8 vCPUs (AMD EPYC, Intel Xeon).", "r²SCAN single point of a reference in our DFT code, 2 runs (2 to 32 atoms): 9 to 12 s each on 8 vCPUs (AMD EPYC).", "G₀W₀ of the host in our DFT code (6 atoms): 15 s on 16 vCPUs (Intel Xeon).", "G₀W₀ of a doped supercell in our DFT code, 2 runs (96 atoms): 64 to 196 s each on 16 vCPUs (Intel Xeon)."]}